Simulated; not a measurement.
{"formula": "Cm2SeCl4", "space_group": "C2/c", "property": "band gap", "method": {"name": "HSE06, without phonons or spin–orbit coupling, but for the values that name the coupling", "program": "dft", "known_error": "We have no test on such magnets, and in our tests on four magnetic dioxides of actinides HSE06 missed the measured gap by 0.3 eV on average."}, "notes": ["HSE06's band edges were sought on its k-mesh, at points where the ground state's bands lie at or near their edges, and where its own levels pointed to a narrower gap. So a place that symmetry doesn't fix is usually taken from those bands, and is only rough.", "That is with the moments along c, and is only an estimate, since a magnet's band edges may be other states in the two methods.", "Coordinates of k are in the reciprocal axes of the conventional cell.", "The remaining notes are on the crystal's structure and ground state.", "Nearly all the compounds of Cm from which the hull is built are copies of like elements' compounds, so a missing competing phase is likelier than usual.", "r²SCAN+rVV10 can choose the wrong magnetic order, or give one to a crystal that really has none."], "structure": {"cell": {"a": 15.493, "b": 6.435, "c": 7.124, "beta": 97.36}, "sites": [["Cm", "8f", 0.1116, 0.2116, 0.0822], ["Se", "4e", 0, 0.9241, 0.25], ["Cl", "8f", 0.0892, 0.3993, 0.4208], ["Cl", "8f", 0.2218, 0.0739, 0.8245]], "relaxed_in": "r²SCAN+rVV10", "starting_structure": "a guess, made by putting other elements into another crystal's structure, with its cell estimated from like compounds, by learned potentials and a fit to DFT's volumes"}, "values": {"band_gap_eV": 4.17, "gap_type": "indirect", "valence_top_at": "Γ", "conduction_bottom_at": "near k = (0.67, 0.4, 0.33)", "least_direct_gap_eV": 4.24, "least_direct_gap_at": "zone-boundary point k = (0.5, 0.5, 0)", "band_gap_with_spin_orbit_eV": 3.83}, "ground_state": {"method": "r²SCAN+rVV10", "program": "dft", "energy_above_hull_meV_per_atom": 19, "band_gap_eV": 2.81, "band_gap_with_spin_orbit_eV": 2.47, "magnetic_order": "antiferromagnetic"}, "notes_on_the_results": {"notes": ["The gap with spin–orbit coupling is HSE06's, less the 0.34 eV that the coupling takes from the gap in r²SCAN+rVV10 on this structure."]}, "run_times": {"this_property": ["HSE06 single point with band energies (14 atoms, 30 k-points, bands at 6 k-points, spin-polarised): 8.6 min on 16 vCPUs (Intel Xeon)."]}}